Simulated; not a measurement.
{"formula": "H3BO3", "space_group": "P-1", "property": "effective masses", "method": {"name": "r²SCAN+rVV10 without spin–orbit coupling or phonons, as the bare bands' conductivity masses, averaged over each edge's carriers at 300 K", "program": "The DFT code and BoltzTraP2 26.3.1"}, "notes": ["A carrier's mass is the harmonic mean over directions.", "The distance to the next band is the least at one k-point, among the states within 0.1 eV of the edge.", "Coordinates of k are in the reciprocal axes of the conventional cell.", "The remaining notes are on the crystal's structure and ground state.", "In a crystal of molecules, the gap in r²SCAN+rVV10 was typically 35 to 45% narrower than by G₀W₀ in our tests."], "caution": "Some of these results are doubtful; see the notes after them.", "structure": {"cell": {"a": 6.037, "b": 6.93, "c": 6.956, "alpha": 119.68, "beta": 92.17, "gamma": 102.5}, "sites": [["H", "2i", 0.2345, 0.2669, 0.0206], ["H", "2i", 0.239, 0.0511, 0.4549], ["H", "2i", 0.2536, 0.693, 0.1641], ["H", "2i", 0.2544, 0.9111, 0.7308], ["H", "2i", 0.2573, 0.3457, 0.3848], ["H", "2i", 0.2596, 0.622, 0.8051], ["B", "2i", 0.2327, 0.3103, 0.7593], ["B", "2i", 0.2669, 0.6535, 0.4288], ["O", "2i", 0.2204, 0.1783, 0.8554], ["O", "2i", 0.2354, 0.2142, 0.5339], ["O", "2i", 0.2455, 0.5399, 0.8885], ["O", "2i", 0.2603, 0.7804, 0.3288], ["O", "2i", 0.2712, 0.7524, 0.655], ["O", "2i", 0.2658, 0.4269, 0.301]], "relaxed_in": "r²SCAN+rVV10", "starting_structure": "a calculated one from the Materials Project"}, "values": {"electron_mass_mₑ": 0.58, "electron_masses_by_direction_mₑ": {"at 4° from the normal to the bc plane": 0.54, "at 18° from c": 0.59, "at 13° from [011]": 0.6}, "electron_density_of_states_mass_mₑ": 0.57, "effective_density_of_conduction_states_at_300_K_per_cm3": 1.1e+19, "conduction_bottom_at": "Γ", "distance_to_the_next_conduction_band_eV": 2.21, "hole_mass_mₑ": 9.8, "hole_masses_by_direction_mₑ": {"at 17° from [111]": 7.3, "at 10° from [1−10]": 11, "at 13° from [10−1]": 13}, "hole_density_of_states_mass_mₑ": 17, "effective_density_of_valence_states_at_300_K_per_cm3": 1.7e+21, "valence_top_at": "near k = (0.03, 0.17, −0.39)", "distance_to_the_next_valence_band_eV": 0.0}, "ground_state": {"method": "r²SCAN+rVV10", "program": "dft", "energy_above_hull_meV_per_atom": 0, "magnetic_order": "none"}, "notes_on_the_results": {"on_the_method": {"known_error": "We have no test on crystals of molecules or on bands as narrow as its holes', whose masses depend strongly on the functional, and whose real carriers often hop as small polarons."}}, "run_times": {"this_property": ["r²SCAN+rVV10 single point with band energies, 6 runs (28 atoms, 48 k-points): from 5 s (bands at 1 k-point) to 12 s (bands at 320 k-points) on 16 vCPUs, summing to 57 s.", "BoltzTraP2, band interpolation and Boltzmann transport (28 atoms, 8 bands, 633 irreducible k-points): 12 s on 4 vCPUs (AMD EPYC).", "Together these used 16 vCPU-minutes."]}}